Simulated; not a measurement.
{"formula": "RaCaAs2", "space_group": "P-6m2", "property": "optical response and colour of a metal", "method": {"name": "r²SCAN+rVV10", "program": "dft", "known_error": "In our tests on 21 metals, its reflectance near 633 nm missed the measured one by 4 percentage points in the median, but by 19 to 28 in copper, TiN and AuAl₂, and in an earlier test by 38 in VN."}, "notes": ["The spectrum is that of independent particles, without local fields or spin–orbit coupling. The free electrons' damping isn't calculated, but taken as 0.1 eV. The transitions between bands are smeared by 0.1 eV, and their lifetimes, which would smooth peaks and dips, are left out.", "A reflectance is a flat surface's at normal incidence, and the colour is that of its mirror reflection in daylight. They and ε are means over polarisations. The film is free-standing and has that mean ε, and the sunlight is AM1.5G. The sphere is far smaller than the wavelength, and a value for a range is a mean over photon energy.", "The remaining notes are on the crystal's structure and ground state.", "Nearly all the compounds of Ra from which the hull is built are copies of like elements' compounds, so a missing competing phase is likelier than usual."], "caution": "Some of these results are doubtful; see the notes after them.", "structure": {"cell": {"a": 4.795, "c": 6.561}, "sites": [["Ra", "1a", 0, 0, 0], ["Ca", "1d", "1/3", "2/3", 0.5], ["As", "2i", "2/3", "1/3", 0.3086]], "relaxed_in": "r²SCAN+rVV10", "starting_structure": "a guess, made by putting other elements into another crystal's structure, with its cell estimated from like compounds, by learned potentials and a fit to DFT's volumes"}, "values": {"unscreened_plasma_energy_of_free_electrons_eV": null, "polarisation_of_plasmon_and_onset": "none, as they are those of the mean ε", "lowest_plasmon_eV": null, "interband_onset_eV": 1.61, "reflectance_percent": {"450 nm": 28, "550 nm": 29, "633 nm": 28, "650 nm": 29}, "permittivity_at_633_nm": {"ε1": 10, "ε2": 4.1}, "interband_ε2": {"0.5 eV": 0.5, "0.75 eV": 0.59, "1 eV": 0.46, "1.25 eV": 0.92, "1.5 eV": 0.91, "2 eV": 4.3, "3 eV": 5.1, "5 eV": 8.8}, "colour_CIELAB": {"L*": 60, "a*": 1, "b*": 0, "C*": 1}, "sunlight_absorbed_by_an_opaque_piece_percent": 73, "daylight_through_a_10_nm_film_percent": 58, "width_of_hyperbolic_range_eV": 0.0, "absorption_of_a_small_sphere_in_water_um2_per_um3": {"400 to 700 nm": 4.5, "700 to 1350 nm": 0.78}, "mean_interband_ε2_from_800_to_2500_nm": 0.69}, "ground_state": {"method": "r²SCAN+rVV10", "program": "dft", "energy_above_hull_meV_per_atom": 11, "magnetic_order": "none"}, "notes_on_the_results": {"notes": ["In this method it is a semimetal, whose few free carriers depend on how the Fermi level is smeared. Their plasma energy comes out under 0.1 eV, which is too rough to count as a value, and the plasmon gets none either.", "Up to 8 eV, the mean ε₂ of the transitions between bands has local peaks of 4.8 at 2.2 eV, 10 at 3.6 eV and 11 at 4.2 eV. It first reaches 1 at 1.61 eV.", "At 633 nm, by axis, ε is 7.7 + 1.2i across c and 15 + 10i along c. Depending on the polarisation, it reflects 23% across c and 40% along c, a contrast of 18 points by the unrounded values.", "The absorption of a small sphere of it in water has no strong, clear peak between 0.5 and 5 eV, but rises to 51 μm² per μm³ by 5 eV. The sphere's plasmon needs ε₁ near −3.5 and a small ε₂.", "From 3.77 eV to 4.64 eV, ε₁ is negative for one polarisation and positive for another, and that is the widest of several such stretches. But to count as hyperbolic it has to be larger in size than ε₂ in both, and no such range is 0.05 eV wide. Within that stretch it comes nearest at 4.36 eV, where ε is 5.1 + 11i across c and −3.0 + 7.5i along c.", "The remaining notes are on the crystal's structure and ground state.", "The ground state's bands, in r²SCAN+rVV10, touch or overlap only slightly, and that functional can close a real gap."]}, "run_times": {"this_property": ["r²SCAN+rVV10 single point with independent-particle optics (4 atoms, 567 k-points, 46 empty bands, k·p interpolation between the k-points): 6.7 min on 4 vCPUs (Intel Xeon)."]}}